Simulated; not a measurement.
{"formula": "Ni3Ga", "space_group": "P6_3/mmc", "property": "altermagnetism and spin splitting", "method": {"name": "r²SCAN", "program": "dft", "known_error": "Its classing of a given order agreed with a second analysis for all 137 antiferromagnets in our tests, so it is as sure as the calculated order and structure."}, "caution": "The crystal's structure or ground state is in some doubt; see the notes after the results.", "values": {"is_altermagnet": false, "largest_spin_moment_within_a_sphere_μB": 0.4}, "structure": {"cell": {"a": 5.038, "c": 4.038}, "sites": [["Ni", "6h", 0.8358, 0.6716, 0.25], ["Ga", "2c", "1/3", "2/3", 0.25]], "relaxed_in": "r²SCAN", "starting_structure": "a calculated one from the Open Quantum Materials Database"}, "ground_state": {"method": "r²SCAN", "program": "dft", "energy_above_hull_meV_per_atom": 14, "magnetic_order": "antiferromagnetic", "kind_of_order_is_decided_in_this_method": false}, "notes_on_the_results": {"notes": ["In the calculated order, spins are parallel out to 2.48 Å, and opposed in 2/3 of the Ni–Ni pairs at 2.56 Å and in none at 3.51 Å. The real crystal's pattern can be another.", "It isn't an altermagnet, since a translation takes one spin's atoms to the other's, which makes the two spins' bands the same at every k-point. None of the orders that were searched is one.", "The remaining notes are on the crystal's structure and ground state.", "The crystal lies 14 meV per atom above another structure of this formula, one from the Materials Project in space group Pm-3m.", "The magnetic order is undecided, since the lowest states are too close to rank with confidence. DFT often gives a metal weak moments that the real one lacks, so this one's may not be real.", "In its magnetic order, a distortion strains the crystal by up to 0.3%, which is averaged out in the structure that is given."]}}